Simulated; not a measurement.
{"formula": "Cu3O2(AsO4)", "space_group": "Cmc2_1", "property": "electronic permittivity and Born charges", "method": {"name": "HSE06 perturbation theory, with the ions held, on the structure from r²SCAN, in its magnetic order", "program": "dft", "known_error": "In our tests of HSE06 on 15 magnetic insulators, beside four in which it gave no value or didn't finish, the electronic permittivity was typically 6% from the measured one, and no crystal's mean error was much over 10%, except in two compounds of Eu, whose values were 20 and 51% too high."}, "notes": ["The indices and the reflectance, at normal incidence, hold well below the gap and above the vibrations, and the polarisability is by Clausius and Mossotti's relation. A single permittivity is a mean over directions, and the single index and the reflectance follow from the mean electronic permittivity. The principal indices are listed lowest first, and the birefringence is their spread.", "Tensors have x along a and y in the plane of a and b, and a Born tensor is that of the atom at its site's listed position, with a row for each direction of the field. An element's sites are numbered in the structure's order.", "The structure's stability wasn't tested in HSE06.", "The remaining notes are on the crystal's structure and ground state.", "r²SCAN can choose the wrong magnetic order, or give one to a crystal that really has none."], "caution": "Some of these results are doubtful; see the notes after them.", "values": {"electronic_permittivity": 4.35, "refractive_index": 2.09, "principal_refractive_indices": [1.83, 2.102, 2.297], "birefringence": 0.466, "reflectance_below_the_gap": 0.124, "electronic_polarisability_Å3_per_formula_unit": 15.3, "electronic_permittivity_tensor": [[4.42, 0, 0], [0, 3.35, 0], [0, 0, 5.27]], "born_charges_e": [{"site": "Cu1", "mean": 2.02, "tensor": [[1.23, 0, 0], [0, 0.79, -0.46], [0, -0.76, 4.05]]}, {"site": "Cu2", "mean": 2.33, "tensor": [[2.88, 0.38, -0.24], [0.2, 2.07, 0.01], [0.02, 0.06, 2.04]]}, {"site": "As", "mean": 3.58, "tensor": [[3.46, 0, 0], [0, 3.21, 0.4], [0, -0.45, 4.08]]}, {"site": "O1", "mean": -1.94, "tensor": [[-1.86, 0, 0], [0, -1.11, -0.48], [0, -0.49, -2.85]]}, {"site": "O2", "mean": -1.93, "tensor": [[-2.08, 0, 0], [0, -1.63, 0.45], [0, 0.39, -2.08]]}, {"site": "O3", "mean": -1.51, "tensor": [[-1.32, -0.4, 0.14], [-0.62, -0.94, 0.14], [0.01, 0.02, -2.27]]}, {"site": "O4", "mean": -1.68, "tensor": [[-1.93, 0.43, 0.2], [0.68, -1.75, 0.12], [-0.05, 0.3, -1.37]]}]}, "structure": {"cell": {"a": 8.083, "b": 11.538, "c": 5.214}, "sites": [["Cu", "4a", 0, 0.0077, 0], ["Cu", "8b", 0.1875, 0.3745, 0.1351], ["As", "4a", 0, 0.3009, 0.5831], ["O", "4a", 0, 0.3249, 0.9054], ["O", "4a", 0, 0.421, 0.3827], ["O", "8b", 0.1552, 0.0153, 0.7479], ["O", "8b", 0.17, 0.2328, 0.4738]], "relaxed_in": "r²SCAN", "starting_structure": "a calculated one from the Alexandria database"}, "ground_state": {"method": "r²SCAN", "program": "dft", "energy_above_hull_meV_per_atom": 70, "magnetic_order": "antiferromagnetic", "kind_of_order_is_decided_in_this_method": false}, "notes_on_the_results": {"notes": ["Where the gap without exact exchange is narrow or closed, as it is here, HSE06's electronic permittivity can be far off.", "The remaining notes are on the crystal's structure and ground state.", "The magnetic order is undecided, since the lowest states are too close to rank with confidence.", "The gap depends on the order: in r²SCAN and on the same k-points, another state, with a net moment of 2.0 μB per formula unit, has a gap that is 0.05 eV narrower.", "Without a U, the gap in r²SCAN of a compound with moments on an open d shell can be several times too narrow."]}, "run_times": {"this_property": ["HSE06 single point (20 atoms, 45 k-points, spin-polarised): 48 s on 16 vCPUs (AMD EPYC).", "HSE06 DFPT permittivity and Born charges with their ground state (20 atoms, 45 k-points, further k-points of its own for the field's response, spin-polarised): 14 min on 32 vCPUs (Intel Xeon).", "Together these used 7.9 vCPU-hours."]}}